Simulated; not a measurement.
{"formula": "BaGa2Se4", "space_group": "Cccm", "property": "quasiparticle band gap", "method": {"name": "G₀W₀ from r²SCAN, without phonons or spin–orbit coupling, but for the values that name the coupling", "program": "dft", "known_error": "In our tests on 44 semiconductors without heavy atoms, none an oxide, G₀W₀ from r²SCAN missed the measured band gap by 0.15 eV on average, and was more often too wide."}, "notes": ["For the gap with spin–orbit coupling, each band edge is moved as the coupling moves it in r²SCAN.", "Excitons absorb light below this gap: by some tens of meV in a covalent semiconductor, by up to several tenths of an eV in an oxide, and by 1 to 4 eV where molecular ions or separate groups, such as NO₂⁻ or VO₄³⁻, hold them.", "The DFT code gives the quasiparticle levels, and our own scripts extrapolate them in plane waves and k-points and interpolate them onto a denser mesh of k-points.", "Coordinates of k are in the reciprocal axes of the conventional cell."], "structure": {"cell": {"a": 6.269, "b": 11.285, "c": 11.334}, "sites": [["Ba", "4a", 0, 0, 0.25], ["Ga", "8l", 0.0007, 0.2573, 0], ["Se", "8k", 0.25, 0.25, 0.163], ["Se", "8l", 0.2405, 0.9131, 0]], "relaxed_in": "r²SCAN+rVV10", "starting_structure": "a calculated one from the Materials Project"}, "values": {"band_gap_eV": 3.36, "gap_type": "indirect", "valence_top_at": "Γ", "conduction_bottom_at": "zone-boundary point k = (0, 1, 0)", "least_direct_gap_eV": 3.46, "least_direct_gap_at": "zone-boundary point k = (0, 1, 0)", "numerical_error_eV": 0.06, "quasiparticle_weight_at_valence_top": 0.78, "quasiparticle_weight_at_conduction_bottom": 0.8, "gap_between_the_same_states_in_r²SCAN_eV": 2.25, "gap_between_the_same_states_with_bare_exchange_eV": 8.5, "band_gap_with_spin_orbit_eV": 3.22, "least_direct_gap_with_spin_orbit_eV": 3.43}, "ground_state": {"method": "r²SCAN+rVV10", "program": "dft", "energy_above_hull_meV_per_atom": 0, "band_gap_eV": 2.21, "magnetic_order": "none"}, "notes_on_the_results": {"notes": ["G₀W₀ starts from r²SCAN without rVV10, whose gap on this structure is 2.25 eV.", "On 18 k-points, with the screening and the empty bands cut off at 100 eV, G₀W₀'s gap is an unconverged 3.27 eV. Extrapolating the mesh, from 4 and 18 points, changes that by 0.00 eV. Extrapolating the basis, by runs with harder PAW files and cutoffs of up to 260 eV on a coarser mesh, and by a remainder that is fitted to higher cutoffs in small cells, changes it by +0.09 eV. The numerical error is about ±0.06 eV, mostly from the basis."]}, "run_times": {"this_property": ["G₀W₀@r²SCAN quasiparticle energies with their ground state, 3 runs (14 atoms, 4 k-points): from 28 s (1,010 bands, 100 eV screening cutoff) to 1.7 min (1,095 bands, 105 eV screening cutoff) on 4 vCPUs (AMD EPYC), summing to 2.6 min.", "G₀W₀@r²SCAN quasiparticle energies with their ground state, 2 runs (14 atoms): 22 s (18 k-points, 1,010 bands, 100 eV screening cutoff) and 68 s (4 k-points, 2,045 bands, 165 eV screening cutoff) on 16 vCPUs (AMD EPYC).", "G₀W₀@r²SCAN quasiparticle energies with their ground state (14 atoms, 4 k-points, 3,932 bands, 260 eV screening cutoff): 95 s on 60 vCPUs (Intel Xeon).", "r²SCAN+rVV10 single point with band energies (14 atoms, 24 k-points, bands at 6 k-points): 14 s on 4 vCPUs (AMD EPYC).", "r²SCAN single point, 2 runs (14 atoms): 8 s (24 k-points) and 24 s (108 k-points) on 4 vCPUs.", "r²SCAN single point with band energies, 3 runs (14 atoms, 24 k-points): from 9 s (bands at 6 k-points) to 20 s (bands at 50 k-points) on 4 vCPUs, summing to 45 s.", "r²SCAN+SOC single point with band energies (14 atoms, 24 k-points, with a search for the band edges over many further k-points): 25 s on 16 vCPUs (AMD EPYC).", "Together these used 2.4 vCPU-hours."]}}